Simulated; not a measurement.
{"formula": "TlPH2Se2", "space_group": "C2/m", "property": "band gap", "method": {"name": "HSE06, without phonons or spin–orbit coupling, but for the values that name the coupling", "program": "dft", "known_error": "In our tests on 150 semiconductors to which it gave 1 to 4 eV, HSE06 missed the measured gap by 0.3 eV on average, and was up to about 1 eV too narrow in ionic ones."}, "notes": ["HSE06's band edges were sought on its k-mesh, at points where the ground state's bands lie at or near their edges, and where its own levels pointed to a narrower gap. So a place that symmetry doesn't fix is usually taken from those bands, and is only rough.", "The change that spin–orbit coupling makes to the gap is from HSE06 made self-consistent with it.", "In our tests on 16 gaps under 4 eV, HSE06 with the coupling was 0.2 eV narrower than measured on average, and it can be 1 eV narrower in an ionic crystal.", "Coordinates of k are in the reciprocal axes of the conventional cell."], "caution": "The crystal's structure or ground state is in some doubt; see the notes after the results.", "structure": {"cell": {"a": 11.242, "b": 7.84, "c": 7.156, "beta": 125.91}, "sites": [["Tl", "4g", 0, 0.2567, 0], ["P", "4i", 0.3233, 0, 0.4279], ["H", "8j", 0.0815, 0.3601, 0.4547], ["Se", "4i", 0.158, 0, 0.4907], ["Se", "4i", 0.2524, 0, 0.0749]], "relaxed_in": "r²SCAN+rVV10", "starting_structure": "a calculated one, made by putting other elements into a structure from the Materials Project or the Crystallography Open Database and relaxing it with the learned potential PET-OMat"}, "values": {"band_gap_eV": 2.29, "gap_type": "indirect", "valence_top_at": "zone-boundary point k = (1, 0, −0.5)", "conduction_bottom_at": "near k = (1.11, 0, −0.15)", "least_direct_gap_eV": 2.5, "least_direct_gap_at": "near k = (1.07, 0, −0.21)", "band_gap_with_spin_orbit_eV": 2.14, "least_direct_gap_with_spin_orbit_eV": 2.34}, "ground_state": {"method": "r²SCAN+rVV10", "program": "dft", "energy_above_hull_meV_per_atom": 14, "band_gap_eV": 1.87, "band_gap_with_spin_orbit_eV": 1.74, "magnetic_order": "none"}, "notes_on_the_results": {"notes": ["The remaining notes are on the crystal's structure and ground state.", "The crystal's relaxation moved far from the starting structure."]}, "run_times": {"this_property": ["HSE06 single point with band energies, 2 runs (12 atoms): 15 s (36 k-points, bands at 6 k-points) and 20 s (16 k-points, bands at 4 k-points) on 16 vCPUs (Intel Xeon).", "HSE06+SOC single point with band energies (12 atoms, 16 k-points, bands at 4 k-points): 81 s on 16 vCPUs (Intel Xeon).", "Together these used 31 vCPU-minutes."]}}